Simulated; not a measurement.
{"formula": "SrBiO3", "space_group": "R3", "property": "phonon spectrum", "method": {"name": "harmonic phonons by finite displacements in r²SCAN", "program": "The DFT code for the forces and phonopy 4.13 for the interpolation, with our own scripts for the force constants and sums", "known_error": "In our tests of r²SCAN on insulators without moments, the highest optical frequency at Γ, without any longitudinal shift, was typically 1.3% from the measured one (91 crystals) and the entropy at 298 K 1.2% (62), with nine in ten within about 6 and 4%, but one soft polar mode was 30% too low."}, "notes": ["The force constants are from frozen waves at 4 distinct wavevectors, on a superlattice that is at least 12 Å across.", "The LO–TO splitting is from Born charges and ε∞ found by perturbation theory with r²SCAN.", "The optical frequencies at Γ are without the shift of the longitudinal modes.", "The sums over the modes are given whether or not the crystal survives to each temperature, and leave out anharmonicity and thermal expansion.", "An instability between the calculated wavevectors could be missed, as could a weak one to a uniform strain.", "The Debye temperature is that of a Debye spectrum with the same mean frequency, and can lie far from the usual one, which rests on the sound waves.", "The dispersion's lines are in the reciprocal axes of the conventional cell, and run from Γ up to the wave that doubles the primitive cell. A point with * is interpolated, which is least sure for the lowest branches, and can make a real mode imaginary. At ζ = 0 the longitudinal modes have their shift for that direction.", "Wavevectors q are in the reciprocal axes of the conventional cell.", "The vibrations are calculated without spin–orbit coupling, which can shift them with such heavy atoms.", "The remaining notes are on the crystal's structure and ground state.", "The gap in r²SCAN is typically 20 to 30% too narrow, by our tests."], "values": {"has_imaginary_modes": false, "highest_frequency_cm-1": 578, "optical_frequencies_at_gamma_cm-1": [100, 105, 105, 140, 140, 140, 160, 168, 168, 186, 186, 222, 248, 248, 262, 284, 284, 308, 353, 353, 430, 446, 446, 475, 496, 496, 576], "highest_longitudinal_frequency_at_gamma_cm-1": 578, "frequencies_at_zone_boundary_cm-1": {"q = (1/2, 0, 1/2)": [34, 63, 68, 82, 85, 93, 129, 133, 149, 153, 160, 168, 179, 204, 205, 215, 262, 279, 289, 317, 343, 362, 379, 436, 454, 469, 475, 504, 555, 577], "q = (0, 1/2, 1)": [48, 62, 67, 82, 88, 101, 111, 114, 124, 154, 161, 172, 183, 200, 209, 232, 259, 275, 296, 325, 331, 352, 390, 442, 460, 472, 483, 504, 538, 575], "q = (0, 0, 3/2)": [56, 58, 58, 86, 89, 89, 127, 140, 140, 168, 168, 174, 191, 191, 198, 242, 242, 277, 292, 292, 352, 352, 386, 442, 442, 450, 498, 498, 540, 577]}, "dispersion_cm-1": {"(ζ, 0, 0)": {"ζ = 0": [0, 0, 0, 100, 105, 116, 140, 140, 147, 160, 168, 176, 186, 204, 222, 248, 262, 269, 284, 308, 352, 353, 393, 430, 446, 458, 475, 496, 566, 576], "ζ = 3/4*": [46, 56, 72, 75, 89, 101, 121, 133, 140, 164, 167, 176, 190, 200, 211, 236, 257, 261, 287, 310, 326, 361, 395, 438, 452, 465, 484, 502, 544, 575], "ζ = 3/2": [48, 62, 67, 82, 88, 101, 111, 114, 124, 154, 161, 172, 183, 200, 209, 232, 259, 275, 296, 325, 331, 352, 390, 442, 460, 472, 483, 504, 538, 575]}, "(ζ, ζ, 0)": {"ζ = 0": [0, 0, 0, 100, 105, 116, 140, 140, 147, 160, 168, 176, 186, 204, 222, 248, 262, 269, 284, 308, 352, 353, 393, 430, 446, 458, 475, 496, 566, 576], "ζ = 1/3*": [53, 63, 70, 75, 88, 94, 112, 129, 135, 159, 162, 179, 183, 200, 225, 232, 242, 265, 304, 314, 330, 356, 384, 435, 460, 473, 479, 502, 550, 576], "ζ = 1/2": [48, 62, 67, 82, 88, 101, 111, 114, 124, 154, 161, 172, 183, 200, 209, 232, 259, 275, 296, 325, 331, 352, 390, 442, 460, 472, 483, 504, 538, 575]}, "(0, 0, ζ)": {"ζ = 0": [0, 0, 0, 100, 105, 105, 140, 140, 144, 168, 168, 186, 186, 188, 223, 248, 248, 263, 284, 284, 353, 353, 369, 446, 446, 449, 496, 496, 539, 578], "ζ = 3/4*": [39, 39, 57, 91, 94, 107, 126, 131, 143, 168, 171, 182, 188, 190, 210, 243, 247, 272, 284, 292, 344, 360, 378, 442, 447, 450, 497, 498, 539, 578], "ζ = 3/2": [56, 58, 58, 86, 89, 89, 127, 140, 140, 168, 168, 174, 191, 191, 198, 242, 242, 277, 292, 292, 352, 352, 386, 442, 442, 450, 498, 498, 540, 577]}}, "density_of_states": {"bin_width_cm-1": 40, "percent_of_modes": [1, 10, 11, 10, 13, 8, 7, 6, 6, 4, 2, 10, 5, 3, 3]}, "mean_frequency_cm-1": 261, "mean_frequency_by_element_cm-1": {"Sr": 139, "Bi": 127, "O": 346}, "debye_temperature_of_the_mean_frequency_K": 501, "widest_gap_cm-1": 30, "branch_groups": [{"branches": 23, "range_cm-1": [0, 400], "kinetic_energy_percent": {"O": 49, "Sr": 26, "Bi": 25}}, {"branches": 5, "range_cm-1": [430, 507], "kinetic_energy_percent": {"O": 97}}, {"branches": 1, "range_cm-1": [537, 566], "kinetic_energy_percent": {"O": 95}}, {"branches": 1, "range_cm-1": [573, 578], "kinetic_energy_percent": {"O": 98}}], "zero_point_energy_meV_per_atom": 48.5, "vibrational_free_energy_meV_per_atom": {"50 K": 48, "100 K": 45, "200 K": 31, "298 K": 7, "600 K": -104, "1000 K": -308}, "vibrational_entropy_J_per_K_mol_atoms": {"50 K": 2.9, "100 K": 8.5, "200 K": 18.8, "298 K": 26.7, "600 K": 42.7, "1000 K": 55.1}, "isochoric_heat_capacity_J_per_K_mol_atoms": {"50 K": 5.3, "100 K": 11.3, "200 K": 18.3, "298 K": 21.3, "600 K": 23.9, "1000 K": 24.6}, "isochoric_specific_heat_at_298_K_J_per_g_K": 0.309, "mean_on_site_force_constant_N_per_m": {"Sr": 120, "Bi": 303, "O": 131}, "rms_displacement_along_one_axis_at_298_K_Å": {"Sr": 0.094, "Bi": 0.078, "O": 0.109}, "rms_displacement_along_one_axis_at_0_K_Å": {"Sr": 0.041, "Bi": 0.03, "O": 0.063}, "rms_displacement_by_axis_at_298_K_Å": {"Sr": {"c": 0.096, "perpendicular to c": 0.093}, "Bi": {"c": 0.086, "perpendicular to c": 0.075}, "O": {"c": 0.113, "perpendicular to c": 0.107}}}, "structure": {"cell": {"a": 6.001, "c": 15.801}, "sites": [["Sr", "3a", 0, 0, 0], ["Sr", "3a", 0, 0, 0.2686], ["Bi", "3a", 0, 0, 0.4842], ["Bi", "3a", 0, 0, 0.7834], ["O", "9b", 0.0628, 0.388, 0.066], ["O", "9b", 0.068, 0.7305, 0.55]], "relaxed_in": "r²SCAN", "starting_structure": "a calculated one from the Alexandria database"}, "ground_state": {"method": "r²SCAN", "program": "dft", "energy_above_hull_meV_per_atom": 39, "magnetic_order": "none"}, "notes_on_the_results": {"notes": ["The zone's boundary is listed only where a wave doubles the cell. The softest mode there has 39% of its kinetic energy on Bi, 32% on Sr and 29% on O. O moves furthest.", "The remaining notes are on the crystal's structure and ground state.", "The crystal lies 39 meV per atom above another structure of this formula, a measured one (COD 1008815) in space group P2_1/c."]}, "run_times": {"this_property": ["r²SCAN single point (10 atoms, 200 k-points): 18 s on 4 vCPUs (AMD EPYC).", "r²SCAN single point, 92 runs: from 9 s (10 atoms, 200 k-points) to 44 s (20 atoms, 100 k-points) on 16 vCPUs, summing to 30 min.", "r²SCAN DFPT permittivity and Born charges with their ground state (10 atoms, 98 k-points, further k-points of its own for the field's response): 12 s on 16 vCPUs (AMD EPYC).", "phonopy, phonon spectrum and thermal properties from given force constants (10 atoms): 4 s on 4 vCPUs (Intel Xeon).", "phonopy, phonon density of states from given force constants (10 atoms): 2 s on 4 vCPUs (Intel Xeon).", "phonopy, phonon dispersion from given force constants (10 atoms): 1 s on 4 vCPUs (Intel Xeon).", "Together these used 8.1 vCPU-hours."]}}